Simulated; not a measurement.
{"material": "bilayer HfS₂", "family": "van der Waals bilayers", "design": {"layer": "HfS2"}, "joint": "bilayer HfS₂", "method": "Two layers in vacuum, at 0 K, with their atoms and lattice relaxed in r²SCAN+rVV10 (PAW, 500 eV, and 700 eV for the lattice). They are also pressed up to 1.2 Å closer and relaxed again, and the lower minimum is kept. Stiffnesses are those between the layers' centres of mass, with each plane of atoms free to move as a whole, and that for shear is the mean of two directions. The parted layers keep the joint's lattice. Where a crystal has two unlike gaps that alternate, only one is calculated. Band gaps are found on a k-mesh, where any spin–orbit shift is r²SCAN's, and any shift to HSE06 is interpolated from a mesh that may be coarser. Energies and forces have no spin–orbit coupling or dipole correction. No other stacking, magnetic order or charge-density wave is sought.", "check_against_measurements": {"summary": "Against the shear modes of few-layer graphene, hBN and 18 stacks of chalcogenides, measured by Raman scattering or pump and probe, the mean shear stiffness was 38% off in a change between two of them, and it met the check's bar only without Bi₂Te₃ (Zhao et al., 2014), which had been set aside beforehand. It was too low in every case, and by 26 to 62% in the tellurides, among them MnBi₂Te₄ (Bartram et al., 2022), the only magnet or ternary, and one crystal's softer direction was threefold off (Froehlicher et al., 2017). Against breathing modes the normal stiffness was too low in 17 of 20 crystals, and most of its error is from Bi₂Te₃ and MnBi₂Te₄, whose measurements others contradict. The gap was 0.15 Å wider on average than 26 bulk crystals' (Crystallography Open Database), or 0.08 Å without the four whose outermost atoms are pnictogens. The work of separation missed its bar, and at 0.19 J/m² off in a change did no better than predicting none.", "properties": {"shear stiffness": {"bar": "met", "least_change_taken_as_resolved": "40%"}, "normal stiffness": {"bar": "missed, with an error in a change of 76% on all 20 crystals, against a bar of 28%, and 104% for predicting no change", "least_change_taken_as_resolved": "80%"}, "gap between the layers": {"bar": "missed, with an error in a change of 0.33 Å, against a bar of 0.15, and 0.64 for predicting no change", "least_change_taken_as_resolved": "0.35 Å"}}, "failed": {"work of separation": "an error in a change of 0.19 J/m², against a bar of 0.10 and 0.19 for predicting no change"}}, "start": "The layers began as they lie in a library's structure of the crystal, which a learned potential had relaxed. Their gap began at 3.27 Å. Once relaxed, they were pressed 1.2 Å closer and relaxed again, which led to the same energy, within 0.002 J/m².", "spins": "The calculation has no spin polarisation.", "k_mesh": [17, 17], "values": {"normal_stiffness_GPa_per_nm": 59.6, "breathing_mode_per_cm": 30.9, "breathing_mode_share_of_rigid_motion": 1.0, "shear_stiffness_GPa_per_nm": 16.2, "shear_modes_per_cm": [16.1, 16.1], "gap_between_outermost_nuclei_angstrom": 3.025, "nearest_atoms": "S–S", "nearest_distance_angstrom": 3.68, "work_of_separation_J_per_m2": 0.271, "rigid_pull_angstrom_and_J_per_m2": [[-0.3585, 0.0593], [-0.1785, 0.012], [0.0015, 0.0], [0.1815, 0.0083], [0.3615, 0.0272], [0.5415, 0.0506], [0.7215, 0.075], [0.9015, 0.0983], [1.0815, 0.1196]], "one_layer_as_it_lies_in_the_joint": {"method": "HSE06 plus r²SCAN's spin–orbit shift", "band_gap_eV": 2.08}, "bilayer": {"method": "HSE06 plus r²SCAN's spin–orbit shift", "band_gap_eV": 2.02}}, "structure_before_relaxing": {"lattice_angstrom": [[3.6627, 0.0, 0.0], [-1.8313, 3.172, 0.0], [0.0, 0.0, 25.92]], "symbols": ["Hf", "S", "S", "Hf", "S", "S"], "positions_angstrom": [[0.0, 0.0, 9.897], [1.831, 1.057, 8.466], [0.0, 2.115, 11.327], [0.0, 0.0, 16.023], [1.831, 1.057, 14.593], [0.0, 2.115, 17.454]], "layer": [0, 0, 0, 1, 1, 1]}, "structure": {"lattice_angstrom": [[3.6317, 0.0, 0.0], [-1.8158, 3.1451, 0.0], [0.0, 0.0, 25.92]], "symbols": ["Hf", "S", "S", "Hf", "S", "S"], "positions_angstrom": [[0.0, 0.0, 10.009], [1.816, 1.048, 8.572], [0.0, 2.097, 11.447], [0.0, 0.0, 15.909], [1.816, 1.048, 14.472], [0.0, 2.097, 17.347]], "layer": [0, 0, 0, 1, 1, 1]}, "run_times": ["r²SCAN+rVV10 relaxation of the lattice in the DFT code, 2 runs (6 atoms): 57 to 120 s each on 4 vCPUs (AMD EPYC).", "r²SCAN+rVV10 relaxation, 3 runs (3 to 6 atoms): 7 to 10 s each on 4 vCPUs (AMD EPYC).", "r²SCAN+rVV10 single points, 6 runs (6 atoms): 48 to 262 s each on 4 vCPUs (AMD EPYC).", "r²SCAN+rVV10 band edges, 4 runs (3 to 6 atoms): 4 to 9 s each on 16 vCPUs (AMD EPYC, Intel Xeon).", "r²SCAN spin–orbit band edges, 2 runs (3 to 6 atoms): 12 to 16 s each on 16 vCPUs (AMD EPYC, Intel Xeon).", "HSE06 band edges, 2 runs (3 to 6 atoms): 16 to 19 s each on 16 vCPUs (AMD EPYC, Intel Xeon)."]}